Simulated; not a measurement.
{"formula": "Sr(N3)2", "space_group": "Fddd", "property": "Bader charges", "method": {"name": "r²SCAN, with Bader's analysis of the density", "program": "our DFT code", "known_error": "In our tests on over 100 crystals, our DFT code's and VASP's mean charges of an element differed by 0.01 e in the median, and by about 0.3 e at most, in perchlorates, where our DFT code's match a calculation with all the electrons."}, "notes": ["Sites are numbered by element in the order of the structure's list, and are given only where an element's atoms differ by 0.05 e or more.", "A Bader charge is not an oxidation state: in a salt it's usually smaller, and in an alloy it also counts how the atoms share the space.", "Our own script averages the atoms' charges, and gives any maximum of the density on a bond between two like atoms of a non-metal or metalloid to those atoms.", "The remaining notes are on the crystal's structure and ground state.", "r²SCAN makes azides too stable beside N₂. So an azide can seem stable though the real one would release energy by giving off N₂.", "The gap in r²SCAN is typically 20 to 30% too narrow, by our tests."], "structure": {"origin_choice": 2, "cell": {"a": 6.108, "b": 11.575, "c": 11.811}, "sites": [["Sr", "8a", 0.125, 0.125, 0.125], ["N", "16g", 0.125, 0.125, 0.5002], ["N", "32h", 0.0201, 0.3089, 0.9985]], "relaxed_in": "r²SCAN", "starting_structure": "a measured one from the Crystallography Open Database"}, "values": {"mean_charges_e": {"Sr": 1.67, "N": -0.28}, "charges_of_unlike_sites_e": {"N1": -0.21, "N2": -0.31}, "mean_basin_volumes_Å3": {"Sr": 17.4, "N": 14.5}}, "ground_state": {"method": "r²SCAN", "program": "our DFT code", "energy_above_hull_meV_per_atom": 60, "magnetic_order": "none"}, "run_times": {"this_property": ["Our DFT code, r²SCAN single point with Bader charges (14 atoms, 6×6×6 k-mesh): 15 s on 4 vCPUs (AMD EPYC)."]}}